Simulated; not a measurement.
{"formula": "CuAlO2", "space_group": "R-3m", "property": "the electronic and static permittivities, Born charges and optical vibrations at Γ", "method": {"name": "the dielectric response, starting from the crystal as relaxed in r²SCAN+rVV10", "program": "our DFT code", "run_in": "r²SCAN+rVV10", "as_run": ["Our DFT code calculated the response to a field by perturbation theory in r²SCAN, and the vibrations at Γ from displacements in r²SCAN+rVV10, for the relaxed crystal."], "by_quantity": ["birefringence: r²SCAN, of the electrons alone, at long wavelengths; in size", "electronic permittivity: r²SCAN", "refractive index: r²SCAN, of the electrons alone, at long wavelengths"], "in_general": "Perturbation theory gives the electronic permittivity and, except in most magnets, the Born charges. Where it can't take the ground state's functional, another stands in. Harmonic vibrations give the ions' part. Against measurements, r²SCAN's electronic permittivity was typically 5% off (HSE06's 2%), at worst 31% high or 66% low, and the top frequency 3%. Across 120 crystals, r²SCAN's static permittivity was typically 4% off below 20, and 21% above. Our DFT code gives the electrons' response and force constants. A repeat uses VASP. Our own scripts take slopes where runs give only forces or Berry phases, impose symmetry and sum rules, find the modes, and apply Gonze and Lee's formulas."}, "notes": ["Our DFT code calculated the response to a field by perturbation theory in r²SCAN, and the vibrations at Γ from displacements in r²SCAN+rVV10, for the relaxed crystal."], "values": {"electronic_permittivity": "5.27 (in r²SCAN)", "static_permittivity": 9.0, "refractive_index": "2.295 (in r²SCAN)", "birefringence": "0.364 (in r²SCAN)", "lowest_optical_vibration_at_Γ_in_cm⁻¹": 157, "highest_vibration_at_Γ_without_the_longitudinal_shift_in_cm⁻¹": 779, "highest_vibration_at_Γ_with_the_longitudinal_shift_in_cm⁻¹": 888}, "structure": {"cell": {"a": 2.836, "c": 16.921}, "sites": [["Cu", "3a", 0, 0, 0], ["Al", "3b", 0, 0, 0.5], ["O", "6c", 0, 0, 0.1097]], "relaxed_in": "r²SCAN+rVV10", "starting_structure": "a calculated one from the Materials Project"}, "notes_on_the_results": {"notes": ["Electronic permittivity ε∞, with the ions held: 5.81 in the plane of a and b and 4.19 along c, with a mean of 5.27. Well below the gap and above the vibrations, the mean gives a refractive index of 2.295, and the birefringence is 0.364, with the lower index for a field along c.", "Born charges in e, as means over directions: Cu +1.08 (principal values +0.86, +0.86 and +1.52), Al +3.03, O −2.06.", "Static permittivity, with the ions free and the cell held: 10.2 in the plane of a and b and 6.68 along c, with a mean of 9.02. Of the 3.76 that the ions add to the mean, 2.64 comes from the vibration at 514 cm⁻¹ (kinetic energy 51% O and 49% Al) and 0.83 from that at 703 cm⁻¹ (63% O and 34% Al). The lowest vibration that adds 0.1 or more is at 157 cm⁻¹ (48% Cu, 29% Al and 23% O), and adds 0.29. The polar vibrations' mean frequency, weighted by what each adds and taken over inverse squares, is 401 cm⁻¹.", "Optical vibrations at Γ, without the longitudinal shift, in cm⁻¹: 157* (×2), 431 (×2), 470*, 514* (×2), 703*, 779. Those marked * are infrared-active. The lowest one's kinetic energy is 48% Cu, 29% Al and 23% O, and the highest one's 100% O. With the field that a long polar wave brings, the highest frequency in any direction is 888 cm⁻¹, and that vibration's kinetic energy is 63% O and 33% Al."]}, "run_times": {"this_calculation": ["Our DFT code, r²SCAN+rVV10 finite-difference Γ-point phonons with their ground state (4 atoms, 400 k-points): 23 s on 4 vCPUs (AMD EPYC).", "Our DFT code, r²SCAN DFPT permittivity and Born charges with their ground state (4 atoms, 400 k-points, 400-point k-mesh for the density and further k-points of its own for the field's response): 15 s on 4 vCPUs (AMD EPYC).", "Together these used 2.5 vCPU-minutes."]}}